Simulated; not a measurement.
{"formula": "Sc3MgCu2", "space_group": "P4/mmm", "property": "electric field gradients and quadrupole couplings", "method": {"name": "r²SCAN", "program": "dft", "known_error": "In our tests on 74 crystals, 83 quadrupole couplings of various elements lay typically 10% from the measured ones, and within 25% four times in five, though small ones can be far off."}, "notes": ["The gradients are for atoms at rest. Vzz is the tensor's principal value of largest size. A coupling is the size of eQVzz/h, for the isotope's tabulated quadrupole moment Q (Stone, IAEA, INDC(NDS)-0833, 2021). A site's number counts its element's sites in the structure's order."], "caution": "Some of these results are doubtful; see the notes after them.", "structure": {"cell": {"a": 3.247, "c": 10.912}, "sites": [["Sc", "1a", 0, 0, 0], ["Sc", "2g", 0, 0, 0.2916], ["Mg", "1d", 0.5, 0.5, 0.5], ["Cu", "2h", 0.5, 0.5, 0.1513]], "relaxed_in": "r²SCAN", "starting_structure": "a calculated one from the Alexandria database"}, "values": {"sites": {"Sc1": {"Vzz_1e21_V_per_m2": -0.4, "asymmetry": 0.0, "isotope": "45Sc", "quadrupole_coupling_size_MHz": 2.12, "highest_NQR_line_MHz": 0.455}, "Sc2": {"Vzz_1e21_V_per_m2": 0.21, "asymmetry": 0.0, "isotope": "45Sc", "quadrupole_coupling_size_MHz": 1.14, "highest_NQR_line_MHz": 0.245}, "Mg": {"Vzz_1e21_V_per_m2": -0.52, "asymmetry": 0.0, "isotope": "25Mg", "quadrupole_coupling_size_MHz": 2.52, "highest_NQR_line_MHz": 0.757}, "Cu": {"Vzz_1e21_V_per_m2": 0.32, "asymmetry": 0.0, "Vzz_axis": "along c", "isotope": "63Cu", "quadrupole_coupling_size_MHz": 1.68, "highest_NQR_line_MHz": 0.841}}}, "ground_state": {"method": "r²SCAN", "program": "dft", "energy_above_hull_meV_per_atom": 3, "magnetic_order": "none"}, "notes_on_the_results": {"notes": ["At Cu, a coarser mesh of k-points changes the gradient by 11%.", "By Löwdin's projections, Cu's d orbitals hold 9.68 electrons, and dxy + dx²−y² − (dxz + dyz)/2 − dz² is 0.00, with z along the axis of Vzz. These counts move charge from anions to cations, so they compare only between sites with like neighbours, and to about 0.03 electron. A positive imbalance makes Vzz more positive, but uneven p orbitals, which aren't counted, often outweigh it.", "At Sc1, Sc2 and Mg, a coarser mesh of k-points may change the gradient by up to a quarter, or by 0.04 × 10²¹ V/m² where it is small."]}, "run_times": {"this_property": ["r²SCAN single point with electric field gradients (6 atoms, 3,380 k-points): 10 s on 16 vCPUs (AMD EPYC).", "r²SCAN single point with electric field gradients (6 atoms, 1,568 k-points): 20 s on 4 vCPUs (AMD EPYC).", "r²SCAN single point (6 atoms, 726 k-points): 15 s on 4 vCPUs (AMD EPYC).", "Together these used 5.0 vCPU-minutes."]}}